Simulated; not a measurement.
{"formula": "EuPdGe3", "space_group": "I4mm", "property": "magnetic moments under pressure", "method": {"name": "r²SCAN, from cells of slightly less and more volume with the shape and atoms relaxed, at 0 K", "program": "dft", "known_error": "In our tests of r²SCAN on three strongly magnetic metals, the net moment's fall with pressure was within 12% of the measured one in two of them, but three times too small in YFe₂, and in 29 crystals whose d ln m/d ln V was 1 or more, another meta-GGA found no magnetic order in half, and typically differed by a factor of two in the rest."}, "notes": ["The remaining notes are on the crystal's structure and ground state.", "r²SCAN puts Eu's filled 4f levels too high, which narrows the gap of a compound of divalent Eu or closes it, and its volume can be 5% too small.", "r²SCAN can choose the wrong magnetic order in a metal."], "structure": {"cell": {"a": 4.463, "c": 10.09}, "sites": [["Eu", "2a", 0, 0, 0], ["Pd", "2a", 0, 0, 0.3513], ["Ge", "2a", 0, 0, 0.5948], ["Ge", "4b", 0, 0.5, 0.2416]], "relaxed_in": "r²SCAN", "starting_structure": "a calculated one from the Materials Project"}, "values": {"log_moment_slope_with_log_volume": 0.03, "hydrostatic_bulk_modulus_GPa": 85.9}, "ground_state": {"method": "r²SCAN", "program": "dft", "energy_above_hull_meV_per_atom": 0, "magnetic_order": "antiferromagnetic"}, "notes_on_the_results": {"notes": ["With 2% less and more volume (steps of 0.02 in ln V), and the shape and atoms relaxed, in the same magnetic order, the pressure changes by +1.80 and −1.64 GPa, which is a bulk modulus of 85.9 GPa. Each 1% of volume changes a by 0.34% and c by 0.31%.", "The integral of the spin density's size, which is 1.42 μB per atom, changes by −0.06% when squeezed and by +0.06% when stretched, so d ln m/d ln V is 0.03."]}, "run_times": {"this_property": ["r²SCAN relaxation in a fixed cell, 5 runs (10 atoms, 432 k-points, spin-polarised): from 22 s (2 steps) to 42 s (4 steps) on 16 vCPUs (AMD EPYC), summing to 2.5 min."]}}